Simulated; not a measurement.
{"formula": "CaPd5Au7", "space_group": "Imm2", "property": "optical response and colour of a metal", "method": {"name": "r²SCAN", "program": "dft", "known_error": "In our tests on 21 metals, its reflectance near 633 nm missed the measured one by 4 percentage points in the median, but by 19 to 28 in copper, TiN and AuAl₂, and in an earlier test by 38 in VN."}, "notes": ["The spectrum is that of independent particles, without local fields or spin–orbit coupling. The free electrons' damping isn't calculated, but taken as 0.1 eV. The transitions between bands are smeared by 0.1 eV, and their lifetimes, which would smooth peaks and dips, are left out.", "A reflectance is a flat surface's at normal incidence, and the colour is that of its mirror reflection in daylight. They and ε are means over polarisations. The film is free-standing and has that mean ε, and the sunlight is AM1.5G. The sphere is far smaller than the wavelength, and a value for a range is a mean over photon energy.", "r²SCAN puts the filled d bands of Au too high, so any transitions from them begin too low, in a true metal by some tenths of an eV.", "The lowest plasmon is taken as the first energy at which ε₁ rises through zero with an ε₂ under 2, or under 5 if that zero is sharp."], "structure": {"cell": {"a": 5.461, "b": 9.243, "c": 9.211}, "sites": [["Ca", "2a", 0, 0, 0], ["Pd", "2b", 0, 0.5, 0.267], ["Pd", "8e", 0.2503, 0.2495, 0.7489], ["Au", "2a", 0, 0, 0.3401], ["Au", "2a", 0, 0, 0.6676], ["Au", "2b", 0, 0.5, 0.7221], ["Au", "4d", 0, 0.2904, 0.4974], ["Au", "4d", 0, 0.3422, 0]], "relaxed_in": "r²SCAN", "starting_structure": "a calculated one from the Alexandria database"}, "values": {"unscreened_plasma_energy_of_free_electrons_eV": 4.54, "least_unscreened_plasma_energy_over_polarisations_eV": 4.35, "polarisation_of_plasmon_and_onset": "none, as they are those of the mean ε", "lowest_plasmon_eV": null, "interband_onset_eV": null, "reflectance_percent": {"450 nm": 50, "550 nm": 52, "633 nm": 56, "650 nm": 57}, "permittivity_at_633_nm": {"ε1": -5.0, "ε2": 15}, "interband_ε2": {"0.5 eV": 105, "0.75 eV": 48, "1 eV": 27, "1.25 eV": 20, "1.5 eV": 17, "2 eV": 14, "3 eV": 11, "5 eV": 5.0}, "plasmonic_quality_−ε1/ε2_at_633_nm": 0.34, "colour_CIELAB": {"L*": 78, "a*": 2, "b*": 2, "C*": 3}, "sunlight_absorbed_by_an_opaque_piece_percent": 37, "daylight_through_a_10_nm_film_percent": 31, "width_of_hyperbolic_range_eV": 0.0, "absorption_of_a_small_sphere_in_water_um2_per_um3": {"400 to 700 nm": 21, "700 to 1350 nm": 5.9}, "mean_interband_ε2_from_800_to_2500_nm": 37}, "ground_state": {"method": "r²SCAN", "program": "dft", "energy_above_hull_meV_per_atom": 44, "magnetic_order": "none"}, "notes_on_the_results": {"notes": ["The free electrons' plasma energy is 4.54 eV (4.6 along a, 4.7 along b and 4.4 along c). The mean ε₁ first rises through zero at 7.24 eV, but with an ε₂ of 2.6 that is too damped to count as a plasmon. With such a loss a zero counts only if its width is under a fifth of its energy, and this one's width is 3.52 eV. The mean ε has no plasmon up to 24 eV.", "The mean ε₂ of the transitions between bands is already over 1 at 0.3 eV, the lowest energy that is looked at, so no onset is given.", "At 633 nm, depending on the polarisation, it reflects 54% along a, 57% along b and 57% along c, a contrast of 3 points.", "The absorption of a small sphere of it in water has no strong, clear peak between 0.5 and 5 eV, but rises to 98 μm² per μm³ by 5 eV. The sphere's plasmon needs ε₁ near −3.5 and a small ε₂.", "From 7.02 eV to 7.28 eV, ε₁ is negative for one polarisation and positive for another. But to count as hyperbolic it has to be larger in size than ε₂ in both, and no such range is 0.05 eV wide. Within that stretch it comes nearest at 7.21 eV, where ε is 0.14 + 2.6i along a, −0.17 + 2.8i along b and −0.08 + 2.6i along c."]}, "run_times": {"this_property": ["r²SCAN single point with independent-particle optics (13 atoms, 256 k-points, 128-point k-mesh for the optics, 217 bands, k·p interpolation between the k-points): 8.5 min on 4 vCPUs (Intel Xeon)."]}}